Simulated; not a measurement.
{"formula": "Ti3PdZn4", "space_group": "P4/mmm", "property": "magnetic ground state among collinear orders", "method": {"name": "r²SCAN", "program": "dft", "known_error": "On metals with no moment on V to Ni or in an f shell in our tests, it told rightly whether a magnet has a net moment or is an antiferromagnet in 4 of 7, gave moments to 7 of 18 that have no magnetic order, and made weak magnets' moments several times too large. Its competing phases and elements may have used any of our builds. Put on one zero, their energies agreed within 0.13 meV per atom in nine of ten, but about one magnetic run in fifty ended in another state."}, "notes": ["The moments are spins alone, and a site's is that within a sphere whose radius is about 0.4 of its atom's shortest bond.", "A label such as Ti1 counts that element's sites, in the structure's order.", "r²SCAN can give a metal moments that are too large, or that the real one lacks, and can choose the wrong order."], "caution": "Some of these results are doubtful; see the notes after them.", "structure": {"cell": {"a": 3.099, "c": 12.523}, "sites": [["Ti", "1a", 0, 0, 0], ["Ti", "2g", 0, 0, 0.2543], ["Pd", "1b", 0, 0, 0.5], ["Zn", "2h", 0.5, 0.5, 0.1249], ["Zn", "2h", 0.5, 0.5, 0.3865]], "relaxed_in": "r²SCAN", "starting_structure": "a calculated one from the Alexandria database"}, "values": {"magnetic_order": "antiferromagnetic", "kind_of_order_is_decided_in_this_method": false, "net_moment_μB_per_formula_unit": 0.0, "site_moments_μB": {"Ti1": [0.32, -0.32], "Ti2": [0.7, -0.7]}, "list_of_orders": [{"order": "the ground state's order (spins opposed in none of the Ti1–Ti1 pairs at 3.10 Å, all of the Ti1–Ti2 pairs at 3.19 Å, all of the Ti2–Ti2 pairs at 6.15 Å and none at 6.20 Å)", "energy_meV_per_magnetic_atom": -9.0}, {"order": "spins opposed in all of the Ti2–Ti2 pairs at 6.15 Å and none at 6.20 Å (0.7 μB on only 2/3 of the Ti)", "energy_meV_per_magnetic_atom": -5.8}, {"order": "parallel spins", "energy_meV_per_magnetic_atom": 0}]}, "ground_state": {"method": "r²SCAN", "program": "dft", "energy_above_hull_meV_per_atom": 71}, "notes_on_the_results": {"notes": ["A second start reached a lower form with another magnetic state, so the kind of order isn't decided.", "By their coarse meshes of k-points, the list's energies can be several meV off.", "Started from a learned potential's guess instead, DFT relaxes the crystal into another form, with space group P4/mmm and 15.07 Å³ per atom, which is 15 meV per atom lower, and which the energy above the hull doesn't count. That form is ferrimagnetic, with moments of up to 0.81 μB within atomic spheres.", "Spins are parallel out to 4.38 Å, and opposed in all of the Ti2–Ti2 pairs at 6.15 Å and in none at 6.20 Å. That leaves out the Ti atoms with smaller moments. The spins form (001) layers 6.2 to 6.4 Å apart, two up and two down.", "This is the lowest state found from 13 collinear starts. The list's distances and energies, per magnetic atom, are from rougher runs with fewer k-points, on the structure relaxed from parallel spins. With the full k-points, and relaxed only where that promised a gain, this state lies 8.7 meV per magnetic atom below parallel spins. Relaxing this order promised next to no gain, so its structure is the one to which the parallel start relaxed. The list leaves out further states, from +2.7 up. The atoms that count as magnetic here are 2/3 of the Ti."]}}